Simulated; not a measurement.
{"formula": "Sr3AgO4", "space_group": "P4/mmm", "property": "magnetic ordering temperature, exchange couplings and magnons", "method": {"name": "r²SCAN linear response, with a classical Monte Carlo", "program": "The DFT code and UppASD 6.0.2"}, "notes": ["These values belong to the calculated collinear order, which may well not be the real one, and another order would have others.", "The spins are turned slightly, with all the electrons free to relax, and the energy is mapped on E = −Σ J e·e over pairs of unit vectors, so a positive J favours parallel spins.", "The Curie–Weiss temperature is much rougher than an ordering temperature, and can have the wrong sign where couplings compete.", "A coupling's neighbours are the number of such pairs that an atom of its first site has, on average.", "An element's sites are numbered as they come in the structure.", "The remaining notes are on the crystal's structure and ground state.", "Without a U, r²SCAN can turn an insulating oxide or halide with moments into a metal.", "r²SCAN can give a metal moments that are too large, or that the real one lacks, and can choose the wrong order."], "caution": "Some of these results are doubtful; see the notes after them.", "structure": {"cell": {"a": 3.603, "c": 9.933}, "sites": [["Ag", "1a", 0, 0, 0], ["Sr", "1b", 0, 0, 0.5], ["Sr", "2h", 0.5, 0.5, 0.2355], ["O", "1c", 0.5, 0.5, 0], ["O", "1d", 0.5, 0.5, 0.5], ["O", "2g", 0, 0, 0.238]], "relaxed_in": "r²SCAN", "starting_structure": "a calculated one from the Alexandria database"}, "values": {"neel_temperature_K": 236, "mean_field_temperature_K": 388, "curie_weiss_temperature_K": 366, "model_keeps_the_order": true, "magnon_bandwidth_meV": 385, "mean_spins_with_what_they_induce_μB": {"Ag": 0.98}, "chief_couplings": [{"pair": "Ag–Ag", "distance_Å": 3.6, "neighbours": 4, "spins": "parallel", "J_meV": 7.7}, {"pair": "Ag–Ag", "distance_Å": 5.1, "neighbours": 4, "spins": "parallel", "J_meV": 19.7}, {"pair": "Ag–Ag", "distance_Å": 7.21, "neighbours": 4, "spins": "parallel", "J_meV": -1.2}, {"pair": "Ag–Ag", "distance_Å": 9.93, "neighbours": 2, "spins": "opposed", "J_meV": -1.0}, {"pair": "Ag–Ag", "distance_Å": 10.19, "neighbours": 4, "spins": "parallel", "J_meV": -1.4}]}, "ground_state": {"method": "r²SCAN", "program": "dft", "energy_above_hull_meV_per_atom": 98, "magnetic_order": "antiferromagnetic", "kind_of_order_is_decided_in_this_method": false}, "repeats": [{"of": "the spins' linear response", "report": ["It gave no result. No other code that we have gives this response for a metal."]}], "notes_on_the_results": {"notes": ["An oxide or a halide without a gap is often a false metal, whose couplings can be far from the real crystal's.", "In this calculation it is a metal. The moments on O1 (0.41 μB) and O3 (0.14 μB) count as induced, and not as spins. Induced moments are by Hirshfeld's partitioning. Divalent silver is like divalent copper, for which KCuF₃ came out over four times too warm, and it has hardly been tested here.", "All of one atom's couplings add up to: Ag +100 meV. In such a sum each counts as positive where it favours this order. The model fades them out between 12 and 24 Å, and each sum is of the faded ones, though the chief couplings are given whole. In the model, parallel spins lie 2.8 meV per spin above this order, with the structure held.", "In the model this order is stable against every small turn, so no spiral, canting or other order lies lower.", "Moments this small change their size as they turn, which the model leaves out, so the temperatures may be wrong by a factor of two or more.", "The magnons are from linear spin-wave theory without anisotropy, and long waves travel at 12 km/s in the fastest direction and 8.6 in the slowest. But the long waves depend too much on distant couplings for that to be given as a value. The higher magnons would be broadened by the electrons' spin flips. The model holds these small moments at a fixed size, so its magnons may be far off.", "The response is on a k-mesh of 400 points, with a smearing of 0.1 eV.", "A metal's distant couplings converge slowly. In our test on 142 metals of up to 16 atoms, by the force theorem, a k-mesh 1.5 times as fine, with the couplings faded out by 36 Å, changed the mean-field temperature by a median 1%. It changed those stiffnesses and magnon speeds that we would give as values by a median 3%, and one in ten by over 14%, and it reversed the order's stability against small turns in 9 of the metals.", "The remaining notes are on the crystal's structure and ground state.", "The magnetic order is undecided, since the lowest states are too close to rank with confidence.", "Its largest moments lie on anions, and r²SCAN could have missed a gap that needs a distortion, or an order of the orbitals or charges."]}, "run_times": {"this_property": ["r²SCAN single point (16 atoms, 64 k-points, spin-polarised, light settings): 8 s on 4 vCPUs (AMD EPYC).", "r²SCAN single point with exchange couplings (16 atoms, 400 k-points, spin-polarised): 5.3 min on 8 vCPUs (Intel Xeon).", "UppASD, classical Heisenberg Monte Carlo temperature scan with the model's ground state and spin waves (2 spins and 452 couplings per cell, supercells of some thousands of spins): 11 min on 2 vCPUs (AMD EPYC).", "Together these used 65 vCPU-minutes."]}}